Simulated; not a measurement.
{"formula": "Ni20Al3B6", "space_group": "Fm-3m", "property": "optical response and colour of a metal", "method": {"name": "r²SCAN", "program": "dft", "known_error": "In our tests on 21 metals, its reflectance near 633 nm missed the measured one by 4 percentage points in the median, but by 19 to 28 in copper, TiN and AuAl₂, and in an earlier test by 38 in VN."}, "notes": ["The spectrum is that of independent particles, without local fields or spin–orbit coupling. The free electrons' damping isn't calculated, but taken as 0.1 eV. The transitions between bands are smeared by 0.1 eV, and their lifetimes, which would smooth peaks and dips, are left out.", "A reflectance is a flat surface's at normal incidence, and the colour is that of its mirror reflection in daylight. They and ε are means over polarisations. The film is free-standing and has that mean ε, and the sunlight is AM1.5G. The sphere is far smaller than the wavelength, and a value for a range is a mean over photon energy. The dip is the lowest clear local minimum from 390 to 750 nm, and its place is only rough.", "The lowest plasmon is taken as the first energy at which ε₁ rises through zero with an ε₂ under 2, or under 5 if that zero is sharp. The strongest peak of energy loss can lie far higher. Over 8 eV ε₁ often grazes zero, so the plasmon can be many eV wide, and another zero could have counted. Its energy hasn't been tested against measurement."], "values": {"unscreened_plasma_energy_of_free_electrons_eV": 2.97, "lowest_plasmon_eV": 12.75, "interband_onset_eV": null, "reflectance_percent": {"450 nm": 44, "550 nm": 54, "633 nm": 57, "650 nm": 58}, "permittivity_at_633_nm": {"ε1": -4.5, "ε2": 18}, "dip_in_reflectance": {"wavelength_nm": 440, "reflectance_percent": 43}, "interband_ε2": {"0.5 eV": 73, "0.75 eV": 92, "1 eV": 50, "1.25 eV": 33, "1.5 eV": 25, "2 eV": 18, "3 eV": 13, "5 eV": 6.4}, "plasmonic_quality_−ε1/ε2_at_633_nm": 0.25, "colour_CIELAB": {"L*": 78, "a*": 0, "b*": 9, "C*": 9}, "sunlight_absorbed_by_an_opaque_piece_percent": 39, "daylight_through_a_10_nm_film_percent": 29, "absorption_of_a_small_sphere_in_water_um2_per_um3": {"400 to 700 nm": 18, "700 to 1350 nm": 4.8}, "mean_interband_ε2_from_800_to_2500_nm": 55}, "structure": {"cell": {"a": 10.381}, "sites": [["Ni", "32f", 0.3825, 0.3825, 0.3825], ["Ni", "48h", 0, 0.1691, 0.1691], ["Al", "4a", 0, 0, 0], ["Al", "8c", 0.25, 0.25, 0.25], ["B", "24e", 0.2741, 0, 0]], "relaxed_in": "r²SCAN", "starting_structure": "a calculated one from the Materials Project"}, "ground_state": {"method": "r²SCAN", "program": "dft", "energy_above_hull_meV_per_atom": 0, "magnetic_order": "none"}, "notes_on_the_results": {"notes": ["The mean ε₁ first rises through zero at 0.40 eV, but with an ε₂ of 86 that is too damped to count as a plasmon. The lowest zero that is sharp, or has little loss, is the plasmon at 12.75 eV.", "Up to 8 eV, the mean ε₂ of the transitions between bands has local peaks of 93 at 0.7 eV and 7.7 at 5.6 eV. It is already over 1 at 0.3 eV, the lowest energy that is looked at, so no onset is given. A clear window, in which it stays under 1 just above the plasmon, is looked for only where the plasmon lies under 5 eV.", "The absorption of a small sphere of it in water has no strong, clear peak between 0.5 and 5 eV, but rises to 58 μm² per μm³ by 5 eV. The sphere's plasmon needs ε₁ near −3.5 and a small ε₂."]}, "run_times": {"this_property": ["r²SCAN single point with independent-particle optics (29 atoms, 6×6×6 k-mesh, 196 empty bands): 43 min on 4 vCPUs (AMD EPYC)."]}}